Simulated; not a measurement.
{"material": "amorphous Si₄₄C₂₆H₂₄O₆ at 2.116 g/cm³", "nominal_atomic_percent": {"C": 26.0, "H": 24.0, "O": 6.0, "Si": 44.0}, "how_its_cells_were_made": "Learned potentials (NEPs) cooled 6 melts of about 117 atoms (starting temperature 3000 to 3800 K) at 7.3 to 120 K/ps, at the stated density. Of several coolings of each, the amorphous one of lowest energy was annealed by the learned potential PET-MAD. The amorphous ones were 6 from the NEP fitted to PBEsol. VASP, in r²SCAN+rVV10 without spin, then relaxed each glass's atoms at 0 K. Springs hindered gas molecules from forming while it was hot, and O from bonding to C or H. The density is an input. So fast a quench leaves far more dangling bonds than a real film has, and the composition may really crystallise or unmix.", "cell": "Number 3 of 6. One cell's values scatter about the glass's.", "atoms_in_the_cell": {"C": 30, "H": 28, "O": 7, "Si": 51}, "structure": {"method": "A learned potential's quench, last relaxed in r²SCAN+rVV10 by our DFT code.", "cubic_cell_side_angstrom": 11.49, "positions_angstrom": {"C": [[8.13, 4.8, 3.5], [3.62, 4.4, 5.68], [11.0, 2.41, 4.23], [6.86, 8.16, 7.56], [2.53, 6.15, 1.65], [3.57, 7.77, 3.62], [1.01, 3.53, 6.76], [6.45, 3.24, 5.24], [10.66, 5.96, 8.45], [10.22, 1.75, 8.53], [8.77, 7.69, 3.86], [9.92, 8.36, 6.67], [6.12, 6.98, 2.16], [6.06, 0.02, 6.39], [7.23, 1.99, 7.86], [10.59, 5.73, 4.77], [2.26, 3.14, 2.7], [6.22, 9.28, 4.31], [9.43, 3.68, 6.48], [4.25, 8.95, 6.44], [7.25, 4.18, 0.9], [9.0, 10.74, 4.79], [8.14, 5.86, 6.49], [8.44, 4.2, 9.45], [8.5, 10.55, 8.58], [4.1, 2.4, 7.36], [5.76, 5.03, 8.34], [5.42, 6.54, 5.62], [4.94, 4.71, 2.99], [3.73, 11.08, 8.42]], "H": [[4.8, 9.65, 1.97], [0.34, 4.56, 2.19], [8.28, 9.82, 2.24], [0.07, 8.5, 8.89], [1.74, 10.4, 10.2], [8.47, 1.69, 10.65], [0.32, 3.63, 9.46], [3.01, 4.76, 10.74], [11.02, 10.81, 9.65], [3.35, 11.47, 5.75], [4.09, 8.56, 7.45], [7.43, 10.89, 11.17], [1.43, 8.84, 2.02], [10.15, 6.05, 1.93], [5.01, 11.06, 10.89], [9.02, 7.98, 9.12], [2.8, 8.55, 9.11], [0.05, 9.84, 5.0], [3.72, 10.53, 3.92], [10.6, 9.56, 2.75], [4.53, 2.03, 3.66], [4.76, 4.58, 0.07], [4.54, 6.27, 10.65], [9.13, 9.23, 11.03], [10.41, 2.97, 11.04], [1.35, 9.97, 7.81], [3.61, 1.81, 10.09], [8.81, 6.3, 11.35]], "O": [[1.64, 1.53, 8.65], [2.25, 1.65, 5.06], [1.16, 0.59, 2.76], [4.84, 2.44, 1.23], [5.97, 2.83, 10.23], [6.65, 0.56, 3.71], [10.86, 10.99, 7.09]], "Si": [[5.67, 3.44, 0.23], [9.4, 1.19, 4.9], [3.7, 7.41, 5.48], [7.31, 2.06, 3.93], [4.51, 9.39, 3.41], [1.91, 7.62, 2.73], [3.32, 1.37, 8.7], [9.0, 2.05, 7.09], [9.39, 2.65, 9.99], [1.3, 1.88, 3.76], [7.0, 10.89, 4.85], [5.85, 1.97, 6.57], [1.87, 5.23, 0.07], [10.36, 9.99, 5.9], [11.25, 7.57, 7.76], [6.81, 3.46, 8.95], [1.79, 4.91, 2.93], [2.33, 9.96, 8.91], [10.97, 3.9, 5.52], [10.39, 2.47, 2.43], [9.24, 5.02, 7.86], [1.14, 3.22, 1.16], [9.32, 6.99, 5.58], [8.57, 8.74, 7.92], [2.72, 2.87, 6.06], [6.99, 7.89, 3.37], [10.19, 11.36, 8.56], [1.69, 6.93, 6.5], [4.15, 4.32, 7.54], [0.31, 0.91, 1.33], [9.5, 6.02, 3.27], [0.42, 2.48, 8.17], [1.94, 5.0, 7.68], [5.91, 8.4, 5.96], [8.24, 3.36, 2.26], [6.19, 8.53, 9.33], [6.95, 0.11, 8.12], [5.13, 4.72, 4.84], [9.24, 9.5, 3.34], [0.79, 6.39, 4.46], [4.34, 6.44, 2.48], [6.51, 6.31, 7.11], [7.99, 9.82, 10.29], [5.82, 6.22, 9.92], [6.63, 5.25, 2.37], [4.15, 3.03, 2.63], [4.28, 10.78, 6.64], [8.01, 4.34, 5.39], [5.21, 10.68, 9.47], [0.5, 5.29, 9.46], [7.84, 5.26, 10.92]]}}, "density": {"method": "It's an input.", "g_per_cm3": 2.12}, "pressure": {"method": "The static pressure at that density, in r²SCAN+rVV10 by our DFT code.", "known_error": "It was within 1.5 GPa of VASP's in 19 films. It depends on the quench, and isn't a prediction of a deposited film's stress.", "gpa": -1.9}, "thermal_conductivity": {"method": "Calculated by the harmonic theory of Allen and Feldman, in r²SCAN+rVV10 without spin, by our plane-wave PAW DFT code. That relaxed the cell's atoms again at its volume, to 0.003 eV/Å, and found its force constants by perturbation theory, at 500 eV and the k-point (¼, ¼, ¼). They were interpolated to 4×4×4 wavevectors. The long-ranged forces of the Born charges are left out in this cell, where the filled and empty levels at that k-point, which may be a defect's, lie within 0.5 eV, and the levels there are smeared by 0.05 eV. A mode's diffusivity sums its couplings to the others by the heat flux, and we gave that sum's delta function a Gaussian's standard deviation of 1.6 meV, which is four spacings of the lower half of the modes. The modes have Bose–Einstein statistics, and the structure is frozen at every temperature. Anharmonicity, the long free paths of sound waves, any electrons' heat and a film's interfaces are left out.", "known_error": "It failed its check, and can read far too low. For 17 films of silicon nitride, silicon and carbon at room temperature, it gave a median 0.7 of the measured value, and 0.4 to 1.0 for eight in ten. It told them apart no better than one constant does. Hydrogenated silicon came out at a third of the measured value, and a bulk diamond-like carbon at under a tenth. Three carbon films read 0.8 to 1.5 at room temperature, and 0.4 to 0.9 at 100 K.", "at_300_k_w_per_m_k": 0.587, "along_x_y_and_z_at_300_k_w_per_m_k": [0.706, 0.654, 0.401], "by_temperature_w_per_m_k": {"100 K": 0.273, "150 K": 0.399, "200 K": 0.484, "250 K": 0.544, "300 K": 0.587, "400 K": 0.642, "500 K": 0.673, "600 K": 0.693}}, "run_times": ["r²SCAN+rVV10 relaxation, perturbation theory and Allen–Feldman sums in our DFT code (116 atoms): 603 s on 16 vCPUs (AMD EPYC)."]}